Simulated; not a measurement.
{"formula": "W5Rh6Pt", "space_group": "Immm", "property": "optical response and colour of a metal", "method": {"name": "r²SCAN", "program": "dft", "known_error": "In our tests on 21 metals, its reflectance near 633 nm missed the measured one by 4 percentage points in the median, but by 19 to 28 in copper, TiN and AuAl₂, and in an earlier test by 38 in VN."}, "notes": ["The spectrum is that of independent particles, without local fields or spin–orbit coupling. The free electrons' damping isn't calculated, but taken as 0.1 eV. The transitions between bands are smeared by 0.1 eV, and their lifetimes, which would smooth peaks and dips, are left out.", "A reflectance is a flat surface's at normal incidence, and the colour is that of its mirror reflection in daylight. They and ε are means over polarisations. The film is free-standing and has that mean ε, and the sunlight is AM1.5G. The sphere is far smaller than the wavelength, and a value for a range is a mean over photon energy.", "The lowest plasmon is taken as the first energy at which ε₁ rises through zero with an ε₂ under 2, or under 5 if that zero is sharp."], "values": {"unscreened_plasma_energy_of_free_electrons_eV": 3.89, "least_unscreened_plasma_energy_over_polarisations_eV": 2.93, "polarisation_of_plasmon_and_onset": "along a", "lowest_plasmon_eV": null, "interband_onset_eV": null, "reflectance_percent": {"450 nm": 61, "550 nm": 65, "633 nm": 66, "650 nm": 66}, "permittivity_at_633_nm": {"ε1": -4.8, "ε2": 40}, "interband_ε2": {"0.5 eV": 129, "0.75 eV": 79, "1 eV": 68, "1.25 eV": 58, "1.5 eV": 50, "2 eV": 39, "3 eV": 27, "5 eV": 12}, "plasmonic_quality_−ε1/ε2_at_633_nm": 0.12, "colour_CIELAB": {"L*": 84, "a*": -1, "b*": 3, "C*": 3}, "sunlight_absorbed_by_an_opaque_piece_percent": 33, "daylight_through_a_10_nm_film_percent": 11, "width_of_hyperbolic_range_eV": 0.0, "absorption_of_a_small_sphere_in_water_um2_per_um3": {"400 to 700 nm": 8.3, "700 to 1350 nm": 2.7}, "mean_interband_ε2_from_800_to_2500_nm": 71}, "structure": {"cell": {"a": 3.871, "b": 7.785, "c": 11.623}, "sites": [["W", "2a", 0, 0, 0], ["W", "4i", 0, 0, 0.3304], ["W", "4j", 0.5, 0, 0.1655], ["Rh", "4h", 0, 0.2552, 0.5], ["Rh", "8l", 0, 0.2499, 0.1679], ["Pt", "2d", 0.5, 0, 0.5]], "relaxed_in": "r²SCAN", "starting_structure": "a calculated one from the Alexandria database"}, "ground_state": {"method": "r²SCAN", "program": "dft", "energy_above_hull_meV_per_atom": 66, "magnetic_order": "none"}, "notes_on_the_results": {"notes": ["The free electrons' plasma energy is 3.89 eV (4.6 along a, 2.9 along b and 3.9 along c). The plasmon is given for light polarised along a, where the crystal conducts best. That polarisation's ε₁ first rises through zero at 1.13 eV, but with an ε₂ of 56 that is too damped to count as a plasmon. That polarisation has no plasmon up to 24 eV.", "For light polarised along a, the ε₂ of the transitions between bands is already over 1 at 0.3 eV, the lowest energy that is looked at, so no onset is given.", "At 633 nm, by axis, ε is −4.4 + 42i along a, 0.77 + 33i along b and −11 + 46i along c. Depending on the polarisation, it reflects 66% along a, 61% along b and 70% along c, a contrast of 9 points.", "The absorption of a small sphere of it in water has no strong, clear peak between 0.5 and 5 eV, but rises to 41 μm² per μm³ by 5 eV. The sphere's plasmon needs ε₁ near −3.5 and a small ε₂.", "From 0.32 eV to 2.99 eV, ε₁ is negative for one polarisation and positive for another. But to count as hyperbolic it has to be larger in size than ε₂ in both, and no such range is 0.05 eV wide. Within that stretch it comes nearest at 0.72 eV, where ε is −14 + 87i along a, 15 + 77i along b and −18 + 86i along c."]}, "run_times": {"this_property": ["r²SCAN single point with independent-particle optics (12 atoms, 400 k-points, 100-point k-mesh for the optics, 212 bands, k·p interpolation between the k-points): 6.0 min on 4 vCPUs (Intel Xeon)."]}}